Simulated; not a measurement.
{"formula": "Hf2NiPdCu2Ga2", "space_group": "P-4m2", "property": "Bader charges", "method": {"name": "r²SCAN, with Bader's analysis of the density", "program": "our DFT code", "known_error": "In our tests on over 100 crystals, our DFT code's and VASP's mean charges of an element differed by 0.01 e in the median, and by about 0.3 e at most, in perchlorates, where our DFT code's match a calculation with all the electrons."}, "notes": ["Sites are numbered by element in the order of the structure's list, and are given only where an element's atoms differ by 0.05 e or more.", "A Bader charge is not an oxidation state: in a salt it's usually smaller, and in an alloy it also counts how the atoms share the space.", "Our own script averages the atoms' charges, and gives any maximum of the density on a bond between two like atoms of a non-metal or metalloid to those atoms.", "Electrons between the atoms, as in an electride, count as an atom's unless the density has a maximum there.", "The values leave out spin–orbit coupling."], "structure": {"cell": {"a": 4.321, "c": 6.31}, "sites": [["Hf", "2g", 0, 0.5, 0.2382], ["Ni", "1a", 0, 0, 0], ["Pd", "1c", 0.5, 0.5, 0.5], ["Cu", "1b", 0.5, 0.5, 0], ["Cu", "1d", 0, 0, 0.5], ["Ga", "2g", 0, 0.5, 0.7604]], "relaxed_in": "r²SCAN", "starting_structure": "a calculated one from the Open Quantum Materials Database"}, "values": {"mean_charges_e": {"Hf": 1.59, "Ni": -0.88, "Pd": -1.15, "Cu": -0.5, "Ga": -0.08}, "charges_of_unlike_sites_e": {"Cu1": -0.55, "Cu2": -0.45}, "mean_basin_volumes_Å3": {"Hf": 13.1, "Ni": 14.9, "Pd": 18.9, "Cu": 14.0, "Ga": 14.8}}, "ground_state": {"method": "r²SCAN", "program": "our DFT code", "energy_above_hull_meV_per_atom": 69, "magnetic_order": "none"}, "run_times": {"this_property": ["Our DFT code, r²SCAN single point with Bader charges (8 atoms, 720 k-points): 58 s on 4 vCPUs (AMD EPYC)."]}}